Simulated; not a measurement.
{"formula": "Pt2CoGa", "space_group": "P4/mmm", "property": "magnetocrystalline anisotropy and orbital moments", "method": {"name": "r²SCAN with spin–orbit coupling, in the projected form, by second variation, summed by tetrahedra", "program": "dft", "known_error": "On 20 ferromagnetic metals in our tests, given their measured structures and orders, it had the measured easy direction for 16 and the anisotropy constant within a factor of two for 10, but another order can reverse its sign. r²SCAN has no unique form for spins that can tilt. On 60 random magnets with small cells, in the DFT code but with smearing, older PAW data and coarser k-meshes, the spin–orbit part in its multicollinear form, which we trust less, differed from the projected form's by a median of 21%, and had the other sign for 6. In the projected form, second variation came within 10% of self-consistent runs for 56 of the 58 of those that had both."}, "notes": ["With so heavy an element, second variation can be a third off a self-consistent result.", "The anisotropy is for 0 K, and includes the dipolar energy. We haven't tested the orbital moments against measurements.", "The remaining notes are on the crystal's structure and ground state.", "r²SCAN puts the magnetic metals Cr, Fe and Co too low in energy beside many of their compounds, so one that has been made can seem unstable, most of all where that element is among its competing phases.", "r²SCAN can give a metal moments that are too large, or that the real one lacks, and can choose the wrong order."], "values": {"anisotropy_constant_MJ_per_m3": 9.33, "anisotropy_energy_meV_per_magnetic_atom": 3.3, "easy_axis": "c", "direction_is_clear_of_the_k_point_error": true, "orbital_moments_μB": {"spins along c": {"Co": 0.105}, "spins along a": {"Co": 0.054}}}, "structure": {"cell": {"a": 3.932, "c": 3.63}, "sites": [["Pt", "2e", 0, 0.5, 0.5], ["Co", "1a", 0, 0, 0], ["Ga", "1c", 0.5, 0.5, 0]], "relaxed_in": "r²SCAN", "starting_structure": "a calculated one from the Alexandria database"}, "ground_state": {"method": "r²SCAN", "program": "dft", "energy_above_hull_meV_per_atom": 28, "magnetic_order": "antiferromagnetic"}, "notes_on_the_results": {"notes": ["In the calculated order, spins are parallel out to 3.63 Å, and opposed in all of the Co–Co pairs at 3.93 Å and in all at 5.35 Å. The real crystal's pattern can be another.", "Spin–orbit coupling is added to the collinear state by second variation. In r²SCAN the spin moments within atomic spheres are Co ±2.11 μB.", "The easy axis is c. Spins at right angles to it, along a, cost 3.27 meV per magnetic atom more, so K = 9.33 MJ/m³, to within about 0.29 from the k-points and how they are summed.", "In meV per magnetic atom, the energy along a less that along c is made of +3.21 from spin–orbit coupling in second variation with smearing, +0.04 from removing the smearing and +0.02 from the dipolar fields between the atoms (without a sample's shape). Half the change in each element's spin–orbit energy is Pt +2.89, Co +0.56, Ga −0.05. That splits what two elements cause together equally between them, and would add up to the first part if second order were exact.", "Orbital moments are means over a site's atoms, projected on orthogonalised (Löwdin) atomic orbitals, in second variation, and positive where parallel to the atom's spin.", "The dipolar part is summed over the spin density of the run without spin–orbit coupling. It leaves out each atom's field on itself, taking an atom to be all the points that lie nearest to it.", "In its projected form, r²SCAN sees the spin density only along the direction that is being tested, so a tilt of the spins away from that direction has no exchange field.", "The finest k-mesh has 3,456 points. The directions' energies are summed on it by tetrahedra, which have no smearing but converge more slowly with the k-mesh. The density, the spin and orbital moments and the elements' shares have a Gaussian smearing of 0.1 eV. The PAW data and the cutoff, of 627 eV, are the defaults of the DFT code."]}, "run_times": {"this_property": ["r²SCAN single point (8 atoms, 432 k-points, spin-polarised): 55 s on 4 vCPUs (Intel Xeon).", "NumPy and SciPy, dipolar sum over the spin density: 8 s on 4 vCPUs (Intel Xeon).", "r²SCAN single point with force-theorem magnetic anisotropy, continued from the converged state (8 atoms, 432 k-points, 3,456-point k-mesh for the non-self-consistent bands, spin-polarised): 7.2 min on 4 vCPUs (Intel Xeon).", "Together these used 33 vCPU-minutes."]}}